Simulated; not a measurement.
{"formula": "Ba4PdSeBr2", "space_group": "P2/m", "property": "magnetic ground state among collinear orders", "method": {"name": "r²SCAN+rVV10", "program": "dft", "known_error": "On metals with no moment on V to Ni or in an f shell in our tests, it told rightly whether a magnet has a net moment or is an antiferromagnet in 4 of 7, gave moments to 7 of 18 that have no magnetic order, and made weak magnets' moments several times too large. Its competing phases and elements may have used any of our builds. Put on one zero, their energies agreed within 0.13 meV per atom in nine of ten, but about one magnetic run in fifty ended in another state."}, "notes": ["The moments are spins alone, and a site's is that within a sphere whose radius is about 0.4 of its atom's shortest bond.", "A label such as Ba1 counts that element's sites, in the structure's order.", "The polarisation is averaged over about 0.1 eV."], "caution": "Some of these results are doubtful; see the notes after them.", "values": {"magnetic_order": "ferromagnetic", "kind_of_order_is_decided_in_this_method": false, "net_moment_μB_per_formula_unit": 1.52, "magnetisation_T": 0.06, "site_moments_μB": {"Ba1": 0.07, "Ba2": 0.09}, "spin_polarisation_at_fermi_level_percent": 35, "list_of_orders": [{"order": "parallel spins", "energy_meV_per_magnetic_atom": 0}, {"order": "no moments", "energy_meV_per_magnetic_atom": 15.6}]}, "structure": {"cell": {"a": 8.207, "b": 4.548, "c": 8.255, "beta": 108.4}, "sites": [["Ba", "2m", 0.2515, 0, 0.7701], ["Ba", "2n", 0.2277, 0.5, 0.2184], ["Pd", "1a", 0, 0, 0], ["Se", "1e", 0.5, 0.5, 0], ["Br", "1f", 0, 0.5, 0.5], ["Br", "1g", 0.5, 0, 0.5]], "relaxed_in": "r²SCAN+rVV10", "starting_structure": "a calculated one from the Alexandria database"}, "ground_state": {"method": "r²SCAN+rVV10", "program": "dft", "energy_above_hull_meV_per_atom": 44}, "notes_on_the_results": {"notes": ["By their coarse meshes of k-points, the list's energies can be several meV off.", "The magnetic order is undecided, since the lowest states are too close to rank with confidence. One of them has no moments, and the values are for another. DFT often gives a metal weak moments that the real one lacks, so this one's may not be real.", "No state is clearly lower than this one, of those found from seven collinear starts. The list's distances and energies, per Ba, are from rougher runs with fewer k-points, on the structure relaxed from parallel spins. With the two compared states relaxed and with the full k-points, the best other state lies 4.0 meV per Ba higher. Most of the moment lies outside the spheres of the atoms that count as magnetic, so these energies aren't couplings between those atoms' spins. One rougher run, whose opposed spins are slight within the atomic spheres, ended 1.3 meV per Ba above parallel spins, and isn't counted among the other states."]}}